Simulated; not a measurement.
{"formula": "Pt2Ge", "space_group": "P-62m", "property": "relaxed structure and ground state", "method": {"name": "BLYP", "program": "dft", "in_general": "The crystal is relaxed with density functional theory in a plane-wave PAW code, using BLYP, a GGA functional, with spin. DFT starts from a learned potential's guess (PET-MAD or PET-OMat) where that lies near the starting structure, and from the starting structure too where the guess goes far. A few collinear magnetic orders are tried wherever a moment survives, and the relaxation keeps the starting symmetry unless such an order lowers it. All this is at 0 K, for perfectly ordered crystals, without zero-point energy, spin–orbit coupling, a Hubbard U or long-range dispersion forces."}, "values": {"volume_Å3_per_atom": 17.15, "density_g_per_cm3": 14.94, "formation_energy_eV_per_atom": -0.251, "band_gap_eV": 0.0, "magnetic_order": "none"}, "structure": {"cell": {"a": 6.966, "c": 3.673}, "sites": [["Pt", "3f", 0.363, 0, 0], ["Pt", "3g", 0.7019, 0, 0.5], ["Ge", "1a", 0, 0, 0], ["Ge", "2d", "1/3", "2/3", 0.5]], "relaxed_in": "BLYP", "starting_structure": "a calculated one from the Materials Project", "before_relaxation": {"space_group": "P-62m", "cell": {"a": 6.744, "c": 3.541}, "sites": [["Pt", "3f", 0.3782, 0, 0], ["Pt", "3g", 0.7169, 0, 0.5], ["Ge", "1a", 0, 0, 0], ["Ge", "2d", "1/3", "2/3", 0.5]]}}, "notes_on_the_results": {"notes": ["Relaxed Pt₂Ge: space group P-62m, 9 atoms in the primitive cell, 17.15 Å³ per atom, 14.94 g/cm³", "Neighbours: Pt1 has 5 Ge (1 at 2.53 and 4 at 2.89 Å) and 6 Pt (4 at 2.97 and 2 at 2.99 Å). Pt2 has 4 Ge (2 at 2.45 and 2 at 2.77 Å, the nearest two 110° apart) and 6 Pt (4 at 2.97 and 2 at 2.99 Å). Ge1 has 9 Pt (3 at 2.53 and 6 at 2.77 Å). Ge2 has 9 Pt (3 at 2.45 and 6 at 2.89 Å). The shortest Ge–Ge distance is 3.67 Å.", "Formation energy: −0.251 eV per atom, from fcc Pt (space group Fm-3m) and Ge (space group Fd-3m).", "Magnetism: no moments. No lower state came from starting with parallel spins.", "Band gap (BLYP): none, so it is a metal. Its electrons could fill whole bands, but these overlap the next by at least 1.08 eV. The density of states at the Fermi level, averaged over about 0.1 eV, is 0.23 per eV per atom."]}, "run_times": {"this_calculation": ["BLYP single point, 5 runs (9 atoms): from 12 s (250 k-points, light settings) to 22 s (686 k-points) on 4 vCPUs (Intel Xeon), summing to 84 s.", "BLYP relaxation (9 atoms, 396 k-points, 7 steps): 33 s on 4 vCPUs (Intel Xeon).", "BLYP single point with band energies (9 atoms, 396 k-points, bands at 148 k-points): 35 s on 4 vCPUs (Intel Xeon).", "Together these used 10 vCPU-minutes."]}}